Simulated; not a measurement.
{"formula": "Ir", "space_group": "Fm-3m", "property": "relaxed structure and ground state", "method": {"name": "r²SCAN", "program": "VASP 6.6.1", "in_general": "The crystal is relaxed with density functional theory in VASP, a plane-wave PAW code, using r²SCAN, a meta-GGA functional, with spin. DFT starts from a learned potential's guess (PET-MAD or PET-OMat) where that lies near the starting structure, and from the starting structure too where the guess goes far. A few collinear magnetic orders are tried wherever a moment survives, and the relaxation keeps the starting symmetry unless such an order lowers it. All this is at 0 K, for perfectly ordered crystals, without zero-point energy, spin–orbit coupling, a Hubbard U or long-range dispersion forces. VASP gives the energies, forces and stresses, and our own optimiser moves the atoms and the cell, with the stress corrected for the finite cutoff."}, "structure": {"cell": {"a": 3.843}, "sites": [["Ir", "4a", 0, 0, 0]], "relaxed_in": "r²SCAN", "starting_structure": "a measured one from the Crystallography Open Database", "before_relaxation": {"space_group": "Fm-3m", "cell": {"a": 3.839}, "sites": [["Ir", "4a", 0, 0, 0]]}}, "values": {"volume_Å3_per_atom": 14.19, "density_g_per_cm3": 22.49, "formation_energy_eV_per_atom": -0.007, "cohesive_energy_eV_per_atom": 7.1, "band_gap_eV": 0.0, "magnetic_order": "none"}, "measured": ["Measured at an unlisted temperature: a = 3.839 Å (Wyckoff, Crystal Structures, volume 1, 1963; COD 9008470). The relaxed volume is 0.3% larger."], "notes_on_the_results": {"notes": ["Relaxed Ir: space group Fm-3m, 1 atom in the primitive cell, 14.19 Å³ per atom, 22.49 g/cm³", "Neighbours: Ir has 12 Ir at 2.72 Å [cuboctahedron].", "Formation energy: −0.007 eV per atom, from fcc Ir (space group Fm-3m).", "Magnetism: no moments. No lower state came from starting with parallel or opposed spins.", "Band gap (r²SCAN): none, so it is a metal. The density of states at the Fermi level, averaged over about 0.1 eV, is 0.88 per eV per atom."]}, "run_times": {"this_calculation": ["VASP, r²SCAN single point, 5 runs (light settings): from 13 s (1 atom, 14×14×14 k-mesh) to 72 s (2 atoms, 1,372 k-points, spin-polarised) on 4 vCPUs (AMD EPYC), summing to 3.2 min.", "The learned potential PET-OMat, finite-difference Hessian to precondition DFT's relaxation, 2 runs (1 atom): 8 to 9 s each on 4 vCPUs (AMD EPYC).", "VASP, r²SCAN relaxation, 2 runs (1 atom, 2 steps): 30 s (15×15×15 k-mesh) and 49 s (20×20×20 k-mesh) on 4 vCPUs (AMD EPYC).", "VASP, r²SCAN single point with band energies (1 atom, 14×14×14 k-mesh, bands at 232 k-points): 27 s on 4 vCPUs (AMD EPYC).", "Together these used 21 vCPU-minutes."]}}